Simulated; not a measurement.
{"formula": "CuRhS2", "space_group": "R-3m", "property": "phonon spectrum", "method": {"name": "harmonic phonons by finite displacements in r²SCAN", "program": "Our DFT code for the forces and phonopy 4.13 for the interpolation, with our own scripts for the force constants and sums", "known_error": "In our tests of r²SCAN, 11 of 136 crystals with a measured structure had an imaginary mode, and in 7 crystals whose lowest mode was at 20i to 73i cm⁻¹, VASP's lay within 9 cm⁻¹ of it."}, "notes": ["The force constants are from frozen waves at 8 distinct wavevectors, on a superlattice that is at least 14 Å across.", "The LO–TO splitting is from Born charges and ε∞ found by perturbation theory in our DFT code with r²SCAN.", "The zone's boundary is listed only where a wave doubles the cell.", "The dispersion's lines are in the reciprocal axes of the conventional cell, and run from Γ up to the wave that doubles the primitive cell. A point with * is interpolated, which is least sure for the lowest branches, and can make a real mode imaginary. At ζ = 0 the longitudinal modes have their shift for that direction.", "A negative frequency is an imaginary one.", "Wavevectors q are in the reciprocal axes of the conventional cell.", "The remaining notes are on the crystal's structure and ground state.", "r²SCAN puts Cu's and Ag's filled d levels too high, so such a compound's gap is typically 0.6 to 1.1 eV too narrow, and can close."], "caution": "Some of these results are doubtful; see the notes after them.", "values": {"has_imaginary_modes": true, "most_imaginary_frequency_cm-1": -32, "most_imaginary_at": "q = (0, 1/2, 1)", "highest_frequency_cm-1": 456, "optical_frequencies_at_gamma_cm-1": [93, 93, 231, 291, 291, 364, 364, 430, 434], "frequencies_at_zone_boundary_cm-1": {"q = (0, 1/2, 1)": [-32, 67, 151, 164, 209, 245, 280, 323, 330, 346, 396, 435], "q = (0, 0, 3/2)": [25, 25, 84, 84, 148, 194, 300, 300, 355, 355, 396, 456], "q = (1/2, 0, 1/2)": [40, 76, 161, 168, 174, 247, 291, 310, 332, 346, 393, 430]}, "dispersion_cm-1": {"(ζ, 0, 0)": {"ζ = 0": [0, 0, 0, 93, 94, 231, 291, 291, 364, 367, 430, 434], "ζ = 3/8*": [47, 71, 118, 148, 209, 224, 293, 305, 337, 345, 407, 430], "ζ = 3/4": [54, 79, 102, 131, 157, 208, 304, 308, 333, 353, 398, 447], "ζ = 9/8*": [46, 66, 88, 88, 123, 210, 299, 301, 352, 354, 401, 452], "ζ = 3/2": [-32, 67, 151, 164, 209, 245, 280, 323, 330, 346, 396, 435]}, "(ζ, ζ, 0)": {"ζ = 0": [0, 0, 0, 93, 94, 231, 291, 291, 364, 367, 430, 434], "ζ = 1/6*": [56, 63, 83, 130, 183, 218, 294, 308, 339, 348, 417, 430], "ζ = 1/4": [53, 56, 130, 178, 199, 226, 287, 316, 334, 344, 398, 427], "ζ = 1/3*": [35, 56, 165, 178, 214, 215, 282, 327, 329, 351, 383, 426], "ζ = 1/2": [-32, 67, 151, 164, 209, 245, 280, 323, 330, 346, 396, 435]}, "(0, 0, ζ)": {"ζ = 0": [0, 0, 0, 93, 93, 231, 291, 291, 364, 364, 430, 434], "ζ = 3/8*": [10, 10, 47, 92, 92, 228, 292, 292, 363, 363, 420, 443], "ζ = 3/4*": [18, 18, 89, 89, 91, 220, 295, 295, 360, 360, 408, 450], "ζ = 9/8*": [23, 23, 86, 86, 129, 205, 298, 298, 356, 356, 399, 455], "ζ = 3/2": [25, 25, 84, 84, 148, 194, 300, 300, 355, 355, 396, 456]}}, "density_of_states": {"bin_width_cm-1": 25, "percent_of_modes": [1, 5, 10, 4, 3, 5, 7, 6, 6, 4, 0, 8, 8, 14, 3, 5, 3, 8, 1], "percent_imaginary": 0.7}, "mean_frequency_cm-1": null, "zero_point_energy_meV_per_atom": null, "vibrational_entropy_J_per_K_mol_atoms": null, "isochoric_heat_capacity_J_per_K_mol_atoms": null}, "structure": {"cell": {"a": 3.55, "c": 19.954}, "sites": [["Cu", "3a", 0, 0, 0], ["Rh", "3b", 0, 0, 0.5], ["S", "6c", 0, 0, 0.1068]], "relaxed_in": "r²SCAN", "starting_structure": "a calculated one from the Alexandria database"}, "ground_state": {"method": "r²SCAN", "program": "our DFT code", "energy_above_hull_meV_per_atom": 47, "magnetic_order": "none"}, "notes_on_the_results": {"notes": ["There are imaginary modes at 1 of the 8 wavevectors that were calculated. The lowest calculated mode is 32i cm⁻¹ at q = (0, 1/2, 1). It has 94% of its kinetic energy on Cu, and moves the atoms mostly perpendicular to c. Cu moves furthest. So the crystal would distort at 0 K, unless zero-point motion prevents it. Heat can make such a structure stable, which harmonic phonons can't show.", "The optical frequencies at Γ are without the shift of the longitudinal modes, which takes none above the highest.", "The sums over the modes don't count as values, since they need every mode to be real. With every imaginary mode, which is 0.7% of all, taken as a real one of the same size, the sums over the zone give a mean frequency of 242 cm⁻¹, a zero-point energy of 45.0 meV per atom, and at 298 K an entropy of 28.3 and a heat capacity of 21.8 J/(K·mol of atoms). The lowest gap in the spectrum runs from 247 to 280 cm⁻¹."]}, "run_times": {"this_property": ["Our DFT code, r²SCAN single point, 19 runs: from 6 s (4 atoms, 512 k-points) to 49 s (8 atoms, 256 k-points) on 4 vCPUs (AMD EPYC), summing to 7.2 min.", "Our DFT code, r²SCAN single point, 15 runs (16 atoms, 128 k-points): 13 to 20 s each on 16 vCPUs (AMD EPYC), summing to 4.2 min.", "Our DFT code, r²SCAN DFPT permittivity and Born charges with their ground state (4 atoms, 432 k-points, further k-points of its own for the field's response): 43 s on 4 vCPUs (AMD EPYC).", "phonopy, phonon spectrum and thermal properties from given force constants (4 atoms): 1 s on 4 vCPUs (AMD EPYC).", "phonopy, phonon density of states from given force constants (4 atoms): 1 s on 4 vCPUs (AMD EPYC).", "phonopy, phonon dispersion from given force constants (4 atoms): 2 s on 4 vCPUs (AMD EPYC).", "Together these used 1.7 vCPU-hours."]}}